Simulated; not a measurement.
{"formula": "Li3RhH6", "space_group": "Pnma", "property": "electric field gradients and quadrupole couplings", "method": {"name": "r²SCAN", "program": "dft", "known_error": "In our tests on 74 crystals, 83 quadrupole couplings of various elements lay typically 10% from the measured ones, and within 25% four times in five, though small ones can be far off."}, "notes": ["The gradients are for atoms at rest. Vzz is the tensor's principal value of largest size. A coupling is the size of eQVzz/h, for the isotope's tabulated quadrupole moment Q (Stone, IAEA, INDC(NDS)-0833, 2021). A site's number counts its element's sites in the structure's order.", "Our tests had no ²H.", "The remaining notes are on the crystal's structure and ground state.", "The gap in r²SCAN is typically 20 to 30% too narrow, by our tests."], "values": {"sites": {"Li1": {"Vzz_1e21_V_per_m2": -0.141, "asymmetry": 0.75, "Vzz_axis": "at 87° to the line to its nearest atom, an H", "isotope": "7Li", "quadrupole_coupling_size_MHz": 0.136, "highest_NQR_line_MHz": 0.074}, "Li2": {"Vzz_1e21_V_per_m2": 0.192, "asymmetry": 0.13, "Vzz_axis": "at 79° to the line to its nearest atom, an H", "isotope": "7Li", "quadrupole_coupling_size_MHz": 0.185, "highest_NQR_line_MHz": 0.093}, "Li3": {"Vzz_1e21_V_per_m2": 0.055, "asymmetry": 0.15, "Vzz_axis": "towards a neighbouring H", "isotope": "7Li", "quadrupole_coupling_size_MHz": 0.054, "highest_NQR_line_MHz": 0.027}, "Rh": {"Vzz_1e21_V_per_m2": 1.81, "asymmetry": 0.28}, "H1": {"Vzz_1e21_V_per_m2": 1.09, "asymmetry": 0.35, "isotope": "2H", "quadrupole_coupling_size_MHz": 0.076, "highest_NQR_line_MHz": 0.063}, "H2": {"Vzz_1e21_V_per_m2": 1.42, "asymmetry": 0.05, "isotope": "2H", "quadrupole_coupling_size_MHz": 0.098, "highest_NQR_line_MHz": 0.075}, "H3": {"Vzz_1e21_V_per_m2": 1.0, "asymmetry": 0.09, "isotope": "2H", "quadrupole_coupling_size_MHz": 0.069, "highest_NQR_line_MHz": 0.053}, "H4": {"Vzz_1e21_V_per_m2": 1.2, "asymmetry": 0.05, "isotope": "2H", "quadrupole_coupling_size_MHz": 0.083, "highest_NQR_line_MHz": 0.063}}}, "structure": {"cell": {"a": 8.43, "b": 4.729, "c": 8.467}, "sites": [["Li", "4c", 0.0427, 0.25, 0.1299], ["Li", "4c", 0.2236, 0.25, 0.7479], ["Li", "4c", 0.3995, 0.25, 0.0229], ["Rh", "4c", 0.2258, 0.25, 0.3967], ["H", "4c", 0.1171, 0.25, 0.5578], ["H", "4c", 0.3286, 0.25, 0.2345], ["H", "8d", 0.106, 0.0079, 0.3244], ["H", "8d", 0.1546, 0.5037, 0.9665]], "relaxed_in": "r²SCAN", "starting_structure": "a calculated one from the Materials Project"}, "ground_state": {"method": "r²SCAN", "program": "dft", "energy_above_hull_meV_per_atom": 0, "magnetic_order": "none"}, "run_times": {"this_property": ["r²SCAN single point with electric field gradients (40 atoms, 128 k-points): 7 s on 16 vCPUs (AMD EPYC)."]}}